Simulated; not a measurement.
{"step": "AlH(dmap)* → AlH* + dmap*", "abbreviations": {"dmap": "1-dimethylamino-2-propoxide, C5H12NO"}, "face": "NiAl(110)", "about": "Part of a network of reactions for the thermal atomic layer deposition of NiAl on itself. The slab was cut from the crystal at rev-vdW-DF2's lattice (a = 2.881 Å), and is 6.2 Å thick, with its lowest 50% of atoms held and Al and Ni outermost. In rev-vdW-DF2 it had the lowest surface energy of 8 endings of 5 low-index faces that aren't polar, each in its smallest cell, at chemical potentials midway between those of the film's equilibria with its two neighbouring solids. In rev-vdW-DF2's tests of this slab with Cl, CO and an adatom, a finer k-mesh than the energies' moved an energy of adsorption by up to 0.02 eV (1.2%), a wider cell (where the site was the same) by 0.01 eV (1.1%), and more held layers by 0.04 eV (2.9%), where the percentages are of those energies' mean size.", "method": "Plane-wave PAW DFT in our DFT code. rev-vdW-DF2 made the structures and vibrations, from starts that learned potentials proposed, and r²SCAN+rVV10, optB88-vdW and RPBE are single points on those structures. optB88-vdW is close kin to rev-vdW-DF2, so their agreement shows little, and RPBE has no dispersion, so it binds large fragments too weakly. A star marks what is adsorbed. Each fragment is alone in its cell on a clean face, where a film that grows is crowded and rough. Energies are electronic, with no zero-point energy unless they say so. The slab is Al32Ni32, with its lowest 32 atoms held, in a cell of 0.94 nm² by 25 Å, with a dipole correction. Its k-mesh is 2×2 shifted for structures and 3×3 for energies, which are extrapolated from a Gaussian smearing of 0.2 eV. Each energy had a search for lower electronic states. rev-vdW-DF2's also tested for a magnet, and the other methods have spin only where it found one. Wavenumbers are with the slab held still, so by the reduced mass the stretch of a bond to one of its atoms is too low, by up to about half where that atom is much the lighter. Reactants and products are each at their lowest found, and apart, from runs that aren't among those timed here. Atoms count as bonded within 1.22 times the sum of their covalent radii plus 0.1 Å, and hollows of different stacking aren't told apart.", "search": "The learned potential PET-MAD began 32 scans, and refined the lowest, which it also tried at 24 other places. Another learned potential climbed from 32 copies of the lowest tops. DFT tried 2 of the lowest paths, and a lower one may exist. Moves between sites and conformers are taken to be faster than the step. One calculator jumped between all these structures, which is the likely cause of any warning on its trajectory's energy.", "known_errors": ["Against 15 barriers of small molecules on Ru, Rh, Ir and NiAl, derived from measurements (three are those of functionals that match molecular beams, one of them RPBE), the mean absolute error was 0.41 eV (46% of the mean size) in rev-vdW-DF2, 0.50 (55%) in r²SCAN+rVV10, 0.35 (39%) in optB88-vdW and 0.16 (18%) in RPBE. On average rev-vdW-DF2 put the 7 from the gas 0.56 eV (77%) too low, the 5 splittings on the surface 0.29 eV (31%) too low and the 3 recombinations 0.28 eV (22%) too high. In rev-vdW-DF2, 29 differences between them of over 0.2 eV (0.87 on average) were 58% off, and 86% had the right sign. So rev-vdW-DF2 missed our pass mark (0.2 eV and 25%, with differences under 50% off and 85% right in sign). RPBE met it. Trends between faces are barely tested. No measured case had a halogen, a precursor or a large ligand, or was on Mo or a silicide.", "In all 26 whole reactions that were checked against tabulated enthalpies (of metal halides, carbonyls and RuO₄), all four methods put the way from the gaseous precursor to the film too far uphill, by a mean 1.6 to 1.9 eV a molecule (47% to 57% of the mean size). Their spread doesn't show this error, and how it's shared among the steps is unknown.", "A random 162 steps were searched again on PET-MAD alone, about three times as hard and from another seed. In rev-vdW-DF2 its top was over 0.1 eV lower (about 14% of a typical barrier) in 24, and that much higher in 11. Only 10 of the lower ones were converged saddles that lead to the products, and those were at most 0.5 eV lower.", "As a test of the program alone, VASP made r²SCAN+rVV10 single points on the same structures for 1099 steps of smaller fragments without spin. Its barriers differed from our DFT code's by a mean 0.004 eV (0.6% of their mean size), and by at most 0.03."], "outcome": "The top is a saddle that was converged on DFT's forces, with a negative curvature along its mode. DFT relaxations from its two sides gave the structures before and after it. Those could stop at 0.05 eV/Å, so either may be a shelf and no true minimum.", "top_above_the_reactants_eV": {"rev-vdW-DF2": 1.65, "r²SCAN+rVV10": 1.73, "optB88-vdW": 1.65, "RPBE": 1.66, "range": "0.08 eV, 5% of their mean size (0.08 eV without RPBE)"}, "reaction_energy_eV": {"rev-vdW-DF2": 0.9, "r²SCAN+rVV10": 0.93, "optB88-vdW": 0.91, "RPBE": 1.15, "range": "0.25 eV, 26% of their mean size (0.03 eV without RPBE)", "signs": "agree"}, "rates": {"about": "By transition-state theory, at kT/h over the highest in free energy of the top and the two sides, with no tunnelling, diffusion or count of equivalent paths. Where two fragments meet, a constant is per site, and is to be multiplied by both coverages. The adsorbate's atoms vibrate harmonically on a rigid slab, with imaginary modes and those under 50 cm⁻¹ raised to that, which understates the entropy of what is loosely bound.", "°C": [200, 300, 400], "forward": {"rev-vdW-DF2_zero_point_change_to_the_top_eV": -0.08, "rev-vdW-DF2_prefactor_over_the_top_at_300_°C_per_s": "1.7e+13", "log10_rate_constant_per_s": {"rev-vdW-DF2": [-3.5, -0.5, 1.6], "r²SCAN+rVV10": [-4.4, -1.2, 1.0], "optB88-vdW": [-3.6, -0.6, 1.5], "RPBE": [-3.7, -0.7, 1.5], "range": [0.9, 0.7, 0.6], "range_without_RPBE": [0.9, 0.7, 0.6]}}, "backward": {"rev-vdW-DF2_zero_point_change_to_the_top_eV": -0.03, "rev-vdW-DF2_prefactor_over_the_top_at_300_°C_per_s": "1.0e+13", "log10_rate_constant_per_s": {"rev-vdW-DF2": [5.4, 6.7, 7.7], "r²SCAN+rVV10": [4.8, 6.3, 7.3], "optB88-vdW": [5.5, 6.8, 7.8], "RPBE": [8.0, 8.9, 9.5], "range": [3.2, 2.6, 2.2], "range_without_RPBE": [0.7, 0.5, 0.5]}}}, "in_rev-vdW-DF2": {"apart": {"AlH(dmap)*": "Al to 2 Al and 1 Ni; O to 1 Al", "AlH*": "Al to 2 Al and 2 Ni", "dmap*": "O to 2 Al and 1 Ni; N to 1 Al"}, "along_the_path": {"before": {"eV_against_the_top_on_the_structures_mesh": -1.66, "parting_Al1–N12_Å": 2.15, "bonded": "Al to 2 Al and 1 Ni; O to 1 Al"}, "top": {"eV_against_the_top_on_the_structures_mesh": 0.0, "parting_Al1–N12_Å": 3.39, "bonded": "Al to 2 Al and 2 Ni; O to 1 Al"}, "after": {"eV_against_the_top_on_the_structures_mesh": -0.64, "parting_Al1–N12_Å": 4.04, "bonded": "Al to 2 Al and 2 Ni; O to 2 Al and 1 Ni; N to 1 Al"}}, "at_the_top": {"bonds_to_the_slab_Å": {"Al1–Ni(s)": [2.35, 2.38], "Al1–Al(s)": [2.77, 2.8], "O8–Al(s)": [1.81]}, "own_bonds_Å": {"C2–C6": 1.52, "C6–O8": 1.43, "C6–C9": 1.53, "C9–N12": 1.46, "N12–C13": 1.46, "N12–C17": 1.46, "Al1–H21": 1.59}, "bader_charge_e": -0.03, "bader_charges_e": {"Al1": 1.49, "C2": 0.02, "C6": 0.5, "O8": -1.3, "C9": 0.33, "N12": -0.96, "C13": 0.31, "C17": 0.32}, "work_function_eV": {"clean": 4.89, "with_it": 4.09}, "d_band_centre_of_the_bonded_atoms_when_clean_eV": -1.53, "largest_move_of_a_slab_atom_Å": 0.16, "wavenumbers_cm-1": "43i 43 46 75 106 127 138 151 163 204 220 249 260 285 308 338 385 393 409 465 496 525 544 826 857 899 926 1022 1031 1043 1071 1082 1109 1138 1179 1248 1261 1295 1315 1348 1358 1388 1408 1423 1427 1429 1434 1440 1446 1454 1857 2795 2820 2837 2860 2932 2952 2969 2978 3001 3009 3010 3035", "structure_Å": "Al1 0.00 0.00 1.76; C2 3.18 3.75 3.35; H3 2.09 3.95 3.35; H4 3.57 3.90 4.37; H5 3.65 4.48 2.68; C6 3.45 2.33 2.87; H7 4.55 2.18 2.82; O8 2.89 2.15 1.56; C9 2.83 1.33 3.86; H10 3.32 1.50 4.84; H11 1.76 1.58 3.98; N12 2.93 -0.08 3.48; C13 4.31 -0.51 3.32; H14 4.82 0.06 2.53; H15 4.33 -1.57 3.02; H16 4.88 -0.39 4.27; C17 2.28 -0.92 4.48; H18 1.25 -0.60 4.64; H19 2.82 -0.88 5.45; H20 2.28 -1.96 4.14; H21 -0.29 0.16 3.31; Al(s) -1.75 1.21 -0.06; Al(s) 1.73 -1.25 -0.02; Ni(s) 0.71 1.08 -0.21; Ni(s) -0.83 -1.21 -0.12; Al(s) 3.32 1.11 0.14"}}, "run_times": ["a search for a fragment's poses with the learned potential PET-MAD (85 atoms): 765 s on 16 vCPUs (AMD EPYC).", "a search for a step's saddles with the learned potential PET-MAD (85 atoms): 2,919 s on 16 vCPUs (AMD EPYC).", "rev-vdW-DF2 search for a saddle and its ends in our DFT code, with the learned potential PET-MAD choosing the steps (85 atoms): 2,146 s on 16 vCPUs (AMD EPYC).", "rev-vdW-DF2 relaxation of a slab in our DFT code (64 atoms): 23 s on 16 vCPUs (AMD EPYC).", "rev-vdW-DF2 single point on a slab in our DFT code, with a search for lower electronic states, 3 runs (64 to 85 atoms): 12 to 247 s each on 16 vCPUs (AMD EPYC).", "r²SCAN+rVV10 single point on a slab in our DFT code, with a search for lower electronic states, 2 runs (64 to 85 atoms): 68 to 147 s each on 16 vCPUs (AMD EPYC).", "optB88-vdW single point on a slab in our DFT code, with a search for lower electronic states, 2 runs (64 to 85 atoms): 25 to 56 s each on 16 vCPUs (AMD EPYC).", "RPBE single point on a slab in our DFT code, with a search for lower electronic states, 2 runs (64 to 85 atoms): 17 to 40 s each on 16 vCPUs (AMD EPYC).", "searches for saddles and their ends with a learned potential, and not DFT (85 atoms): 23 s on one shared H100.", "rev-vdW-DF2 force constants of an adsorbate by finite differences in our DFT code, 4 runs (85 atoms): 391 to 520 s each on 16 vCPUs (AMD EPYC)."]}